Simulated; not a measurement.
{"formula": "KDyS2", "space_group": "R-3m", "property": "self-trapping of a carrier as a small polaron", "of": {"carrier": "hole"}, "method": {"name": "r²SCAN+rVV10 supercell at one k-point, searched from several distortions in PBEsol, with the carrier's self-interaction avoided by taking its energy from an orbital of the distorted, neutral cell and its forces from a run with a twentieth of it, and corrected for the cell's size", "program": "VASP 6.6.1, with our DFT code for the permittivities, and pydefect 0.10.1 for the correction", "known_error": "In 34 cases in oxides and halides, of which only three were free holes, it agreed with measurement on whether a carrier traps itself."}, "notes": ["The remaining notes are on the crystal's structure and ground state.", "Dy is calculated as trivalent, with its 4f electrons held in the core, so their moment and levels are left out. Its PAW file is pslibrary's, regenerated with an added f projector that was set by agreement with VASP.", "The gap in r²SCAN+rVV10 is usually too narrow, but the 4f levels that are left out, above all Pr's and Tb's, can really lie inside a wide gap, and make the real one narrower still."], "caution": "Some of these results are doubtful; see the notes after them.", "values": {"trapping_energy_eV": 0.0}, "structure": {"cell": {"a": 4.016, "c": 21.791}, "sites": [["K", "3a", 0, 0, 0], ["Dy", "3b", 0, 0, 0.5], ["S", "6c", 0, 0, 0.2347]], "relaxed_in": "r²SCAN+rVV10", "starting_structure": "a measured one from the Crystallography Open Database"}, "ground_state": {"method": "r²SCAN+rVV10", "program": "our DFT code", "energy_above_hull_meV_per_atom": 0, "magnetic_order_without_4f_moments": "none"}, "notes_on_the_results": {"notes": ["The supercell has 48 atoms, and its images lie 11.1 Å apart. In that cell, at one mean-value k-point, away from Γ, VASP relaxed three starting distortions with PBEsol, and then with r²SCAN+rVV10 the lowest that stayed localised. In r²SCAN+rVV10, at that k-point, the undistorted cell's highest filled orbital is 84% on S and 13% on Dy, counting only what lies within spheres about the atoms.", "No self-trapped hole was found. Held on a pair of S that were 3.75 Å apart, it costs 0.06 eV more than a free hole at the valence-band top, and is on the verge of spreading out. So the trapping energy is given as 0, though that cost is within this method's error. A large polaron, wider than the cell, isn't ruled out.", "A starting distortion around a single atom was calculated for S, and for no other element. The 4f shell of Dy is frozen, so the hole can't go into it here. If it does in the real crystal, it is trapped more deeply.", "The remaining notes are on the crystal's structure and ground state.", "Learned potentials relaxed some other structures of this formula and put them higher, and DFT didn't calculate them, so one may still be lower."]}, "run_times": {"this_property": ["Our DFT code, r²SCAN single point, 2 runs (4 atoms): 6 s (108 k-points) and 8 s (400 k-points) on 4 vCPUs (AMD EPYC).", "Our DFT code, r²SCAN single point with band energies, 2 runs (4 atoms, 108 k-points): 6 s (bands at 8 k-points) and 8 s (bands at 68 k-points) on 4 vCPUs (AMD EPYC).", "Our DFT code, r²SCAN DFPT Γ-point phonons, permittivity and Born charges with their ground state (4 atoms, 108 k-points, 256-point k-mesh for the field's response in a reduced basis, 400-point k-mesh for the sum of the electric susceptibility): 2.8 min on 4 vCPUs (AMD EPYC).", "pydefect, finite-size charge corrections, 4 runs: 2 to 4 s each on 4 vCPUs (AMD EPYC), summing to 11 s."]}}